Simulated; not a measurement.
{"material": "amorphous As₂₄Sb₂₁Ge₉Se₄₆", "family": "infrared chalcogenide glasses", "design": {"base": "Se", "second": "As", "second_percent": 24, "third": "Ge", "third_percent": 9, "fourth": "Sb", "fourth_percent": 21}, "nominal_atomic_percent": {"As": 24.0, "Ge": 9.0, "Sb": 21.0, "Se": 46.0}, "method": "One cell of this glass, which learned potentials quenched from the melt and DFT then relaxed. One cell's values scatter about the glass's. The melts were cooled under a load, which was chosen to bring six trial glasses near their measured densities. So fast a quench leaves more disorder than a real glass has, and the composition may really crystallise or unmix. VASP then calculated the cells in r²SCAN+rVV10 at one k-point, without spin. A cell counts as relaxed if no force is over 0.15 eV/Å. A learned potential proposes how the ions follow a strain or a field, and directions in which it slides are pinned. That can leave one cell's modulus a fifth too high. The moduli are Voigt's averages, an upper bound. Neighbours are counted within 0.4 Å of the sum of their covalent radii but not across four-membered rings, and their means are over the atoms. The mean bond length averages each kind of bond's median. The formation energy is from the elements' crystals and molecules, whose runs had their own cutoff and k-meshes, with no correction. The electrons' responses are plain r²SCAN's. The spectrum is of independent electrons on a finer mesh, with the empty bands raised by HSE06's shift. Tauc's line is fitted where α is 100,000 to 400,000 per cm. The index is at 1550 nm, from that spectrum alone. The index leaves out the defects' absorption, below the Tauc gap or under 0.25 eV in r²SCAN. A nearly gapless cell's index can be a fifth from the others'.", "check_against_measurements": {"summary": "Against measurements on chalcogenide films and glasses, this method's mean error, and its root-mean-square error in a change, were: density 3% low and 4% (32 cases, and 1 with no value); Young's modulus 14% low and 20% (32 cases); index 7% high and 11% (18 cases); dielectric constant κ 4% high and 24% (8 cases, and 2 with no value); Tauc gap 22% low and 29% (27 cases). Over amorphous materials of all sorts, they were 1% high and 2% for 50 bond lengths, and 1% high and 13% for 53 coordination numbers. Between like materials the Tauc gap did no better than predicting no change. There were too few cases to judge dielectric constant κ. No formation energy or thermal conductivity was compared.", "properties": {"density": {"bar": "met", "least_change_taken_as_resolved": "10%"}, "Young's modulus": {"bar": "missed, with an error in a change of 20%, against a bar of 13% and 44% for predicting no change", "least_change_taken_as_resolved": "22%"}, "refractive index": {"bar": "missed, with an error in a change of 11%, against a bar of 3.5% and 22% for predicting no change", "least_change_taken_as_resolved": "13%"}, "mean bond length": {"bar": "missed, with an error in a change of 2.7% among films, against a bar of 2% and 22% for predicting no change", "least_change_taken_as_resolved": "4%"}, "mean coordination number": {"bar": "missed, with an error in a change of 13% (15% among films), against a bar of 10% and 69% for predicting no change", "least_change_taken_as_resolved": "17%"}}, "failed": {"Tauc gap, between like materials": "an error in a change of 29%, against a bar of 9% and 24% for predicting no change"}}, "atoms_in_the_cell": {"As": 23, "Ge": 9, "Sb": 21, "Se": 45}, "density_g_per_cm3": 4.929, "youngs_modulus_gpa": 20.503, "mean_coordination": 2.653, "mean_bond_length_angstrom": 2.542, "formation_energy_ev_per_atom": -0.09, "static_dielectric_constant": 18.378, "refractive_index": 3.396, "tauc_gap_ev": 1.029, "bulk_modulus_gpa": 15.626, "shear_modulus_gpa": 8.001, "electronic_dielectric_constant": 10.588, "hse06_gap_between_levels_at_gamma_ev": 1.208, "failures": [], "structure_from_the_learned_potential": {"cubic_cell_side_angstrom": 14.158, "positions_angstrom": {"As": [[12.695, 9.246, 11.289], [10.879, 0.135, 12.217], [13.213, 13.934, 13.108], [7.861, 10.5, 13.61], [1.401, 7.118, 9.982], [5.564, 9.691, 13.919], [6.81, 9.067, 7.716], [1.135, 11.196, 13.61], [11.637, 2.036, 7.224], [13.18, 7.578, 9.492], [11.577, 5.625, 12.359], [2.725, 5.984, 4.755], [1.899, 5.209, 8.506], [0.843, 8.839, 6.305], [10.745, 8.011, 3.812], [0.845, 6.183, 12.237], [1.182, 1.103, 5.857], [0.442, 8.925, 12.825], [12.989, 11.752, 0.25], [9.262, 1.367, 7.043], [2.892, 14.017, 4.478], [3.55, 0.536, 2.157], [11.102, 7.982, 12.788]], "Ge": [[2.797, 4.111, 13.586], [2.504, 1.037, 12.67], [10.452, 1.546, 0.001], [0.805, 10.818, 3.312], [2.798, 6.756, 1.791], [9.093, 3.188, 5.415], [12.016, 1.625, 4.835], [0.982, 6.299, 6.47], [7.303, 7.645, 11.04]], "Sb": [[12.168, 4.629, 8.023], [9.058, 4.809, 11.794], [4.256, 8.945, 7.038], [4.614, 10.193, 10.993], [6.223, 8.72, 2.199], [11.085, 11.963, 6.268], [7.633, 6.228, 5.235], [5.221, 3.294, 10.212], [4.871, 12.171, 0.669], [2.278, 11.48, 5.482], [11.324, 4.916, 0.762], [8.739, 8.32, 0.79], [12.862, 8.498, 0.662], [12.895, 0.269, 8.994], [5.556, 0.728, 7.677], [2.275, 12.964, 9.837], [8.565, 3.141, 8.97], [4.222, 3.128, 2.721], [7.731, 9.879, 5.356], [6.513, 11.361, 9.08], [7.47, 0.276, 1.696]], "Se": [[2.042, 4.2, 1.723], [4.222, 9.904, 4.6], [3.908, 13.254, 11.817], [2.162, 10.183, 1.448], [11.592, 1.872, 10.727], [13.905, 8.81, 4.164], [2.27, 10.36, 9.843], [9.92, 8.586, 6.015], [13.36, 9.45, 7.939], [6.319, 3.91, 7.911], [4.426, 12.506, 7.836], [14.151, 1.928, 3.934], [8.725, 3.112, 0.089], [8.458, 12.202, 6.176], [6.505, 13.804, 13.54], [5.028, 7.676, 10.286], [7.282, 6.353, 13.04], [10.733, 13.841, 4.523], [9.148, 6.281, 3.143], [0.245, 3.51, 8.781], [6.634, 12.116, 2.623], [4.481, 2.48, 13.441], [3.512, 1.81, 8.867], [12.499, 2.607, 0.655], [5.015, 0.745, 5.083], [13.866, 12.638, 11.195], [3.19, 3.656, 5.097], [9.498, 5.152, 6.726], [7.104, 1.524, 10.54], [1.628, 0.487, 0.79], [13.346, 12.378, 2.54], [13.611, 6.111, 1.341], [9.979, 9.915, 2.56], [10.873, 12.848, 8.721], [9.954, 13.77, 1.32], [13.032, 5.509, 5.739], [7.006, 3.783, 4.481], [8.91, 6.635, 9.713], [4.473, 6.453, 6.343], [0.035, 13.22, 6.418], [5.23, 6.294, 1.956], [8.238, 9.839, 11.321], [10.631, 3.102, 3.629], [3.106, 6.464, 13.186], [1.09, 3.692, 12.044]]}}, "structure_relaxed_by_dft": {"cubic_cell_side_angstrom": 14.194, "positions_angstrom": {"As": [[12.592, 9.258, 11.259], [10.844, 0.122, 12.238], [13.185, 13.907, 13.06], [7.917, 10.599, 13.679], [1.341, 7.137, 10.013], [5.632, 9.76, 13.995], [6.819, 9.172, 7.723], [1.06, 11.178, 13.599], [11.696, 2.08, 7.237], [13.164, 7.627, 9.45], [11.701, 5.544, 12.258], [2.817, 5.972, 4.799], [1.875, 5.239, 8.536], [0.944, 8.839, 6.346], [10.787, 8.24, 3.863], [0.773, 6.106, 12.221], [1.156, 1.046, 5.94], [0.31, 8.909, 12.795], [12.951, 11.725, 0.21], [9.335, 1.432, 6.979], [2.907, 14.025, 4.561], [3.489, 0.486, 2.249], [11.085, 7.877, 12.714]], "Ge": [[2.813, 4.061, 13.652], [2.478, 0.972, 12.796], [10.502, 1.534, 14.191], [0.813, 10.825, 3.286], [2.79, 6.71, 1.753], [9.169, 3.301, 5.394], [12.099, 1.702, 4.843], [1.007, 6.307, 6.461], [7.362, 7.669, 11.112]], "Sb": [[12.171, 4.704, 7.952], [9.134, 4.781, 11.772], [4.258, 9.024, 7.048], [4.596, 10.183, 11.054], [6.209, 8.632, 2.199], [11.029, 12.099, 6.207], [7.678, 6.317, 5.082], [5.252, 3.275, 10.335], [4.894, 12.136, 0.869], [2.268, 11.498, 5.504], [11.433, 4.901, 0.666], [8.778, 8.391, 0.847], [12.776, 8.442, 0.605], [12.939, 0.227, 9.073], [5.599, 0.836, 7.748], [2.313, 12.968, 9.817], [8.652, 3.13, 9.004], [4.181, 3.048, 2.845], [7.689, 10.055, 5.328], [6.52, 11.416, 9.188], [7.556, 0.288, 1.79]], "Se": [[2.038, 4.164, 1.772], [4.278, 10.022, 4.593], [3.887, 13.28, 11.84], [1.99, 10.016, 1.339], [11.662, 1.85, 10.772], [13.995, 8.822, 4.221], [2.283, 10.371, 9.832], [9.805, 8.701, 6.052], [13.473, 9.523, 7.953], [6.392, 4.056, 8.105], [4.459, 12.624, 7.903], [0.067, 1.882, 3.957], [8.778, 3.095, 0.086], [8.411, 12.369, 6.179], [6.404, 13.846, 13.738], [5.091, 7.673, 10.342], [7.417, 6.328, 13.093], [10.763, 14.006, 4.449], [9.39, 6.366, 3.135], [0.193, 3.568, 8.774], [6.759, 12.171, 2.735], [4.477, 2.386, 13.628], [3.532, 1.88, 8.919], [12.581, 2.566, 0.637], [5.037, 0.715, 5.112], [13.766, 12.568, 11.137], [3.222, 3.645, 5.229], [9.425, 5.257, 6.781], [7.125, 1.444, 10.495], [1.602, 0.304, 0.848], [13.31, 12.325, 2.517], [13.702, 6.114, 1.309], [9.834, 10.092, 2.65], [10.84, 12.958, 8.679], [9.966, 13.724, 1.213], [13.124, 5.503, 5.663], [7.116, 3.84, 4.351], [8.985, 6.69, 9.766], [4.539, 6.511, 6.412], [14.167, 13.22, 6.411], [5.231, 6.224, 1.853], [8.272, 9.884, 11.382], [10.808, 3.289, 3.666], [3.063, 6.426, 13.209], [1.197, 3.625, 12.005]]}}, "run_times": ["melt and quench on a learned NEP in LAMMPS, and an anneal on PET-MAD-S 1.6, 6 runs (98 to 102 atoms): 1,032 to 1,135 s each on 4 vCPUs (AMD EPYC).", "r²SCAN+rVV10 relaxation in VASP, 6 runs (98 to 102 atoms): 494 to 1,409 s each on 16 vCPUs (AMD EPYC, Intel Xeon).", "r²SCAN response to a field in VASP, 4 runs (98 to 102 atoms): 1,172 to 2,869 s each on 16 vCPUs (AMD EPYC, Intel Xeon).", "r²SCAN+rVV10 force constants in VASP, 4 runs (98 to 102 atoms): 433 to 786 s each on 16 vCPUs (AMD EPYC).", "r²SCAN+rVV10 elastic constants in VASP, 6 runs (98 to 102 atoms): 1,049 to 1,872 s each on 16 vCPUs (AMD EPYC).", "HSE06 levels in VASP, 4 runs (98 to 102 atoms): 179 to 285 s each on 16 vCPUs (AMD EPYC, Intel Xeon).", "r²SCAN optical spectrum in VASP, 4 runs (98 to 102 atoms): 582 to 796 s each on 16 vCPUs (AMD EPYC)."]}